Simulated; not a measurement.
{"formula": "Fr3UF7", "space_group": "Cm", "property": "magnetic ground state among collinear orders", "method": {"name": "r²SCAN+U (U = 1 eV on uranium)", "program": "dft", "known_error": "On oxides and halides of Ce and uranium we have tested it on only two measured magnets, which are too few to give its error."}, "notes": ["The moments are spins alone, and a site's is that within a sphere whose radius is about 0.4 of its atom's shortest bond.", "The values with spin–orbit coupling rest on a further run, with no atom moved and the spins started along c. All the others leave it out. A small change in an actinide's spin doesn't show that the coupling matters little.", "Nearly all the compounds of Fr from which the hull is built are copies of like elements' compounds, so a missing competing phase is likelier than usual.", "The moments on uranium are the spins alone, without the orbital moment, which opposes the spin and is usually as large or larger. The real moments on uranium, and their order, may be quite different, or they may vanish.", "In our tests on UO₂, CeO₂ and CeF₃, the gap in r²SCAN+U was about 1 to 3 eV too narrow (against the measured gaps in Chen and Kaltsoyannis, J. Phys. Chem. C 126, 11426, 2022; Lukens et al., Chemical Science, 2023; and Itoh et al., Journal of Luminescence, 2009).", "With spin–orbit coupling a gap in r²SCAN+U is usually too narrow, so it needn't be nearer the real one than the gap without."], "caution": "Some of these results are doubtful; see the notes after them.", "structure": {"cell": {"a": 10.077, "b": 9.33, "c": 7.661, "beta": 129.8}, "sites": [["Fr", "2a", 0, 0, 0], ["Fr", "4b", 0.0161, 0.2643, 0.5683], ["U", "2a", 0.5518, 0, 0.1143], ["F", "2a", 0.3798, 0, 0.2001], ["F", "2a", 0.708, 0, 1.0053], ["F", "2a", 0.8211, 0, 0.4804], ["F", "4b", 0.1153, 0.2759, 0.2576], ["F", "4b", 0.3812, 0.1511, 0.82]], "relaxed_in": "r²SCAN+U (U = 1 eV on uranium)", "starting_structure": "a guess, made by putting other elements into another crystal's structure, with its cell estimated from like compounds, by learned potentials and a fit to DFT's volumes"}, "values": {"magnetic_order": "ferromagnetic", "kind_of_order_is_decided_in_this_method": false, "net_moment_μB_per_formula_unit": 2.0, "magnetisation_T": 0.084, "site_moments_μB": {"U": 1.67}, "with_spin_orbit": {"sizes_of_spin_moments_μB": {"U": 1.57}, "net_spin_moment_μB_per_formula_unit": 1.9}, "without_it_on_the_same_k_points": {"sizes_of_spin_moments_μB": {"U": 1.67}, "net_spin_moment_μB_per_formula_unit": 2.0}, "list_of_orders": [{"order": "spins opposed in all of the U–U pairs at 6.87 Å and all at 7.51 Å", "energy_meV_per_magnetic_atom": -0.5}, {"order": "spins opposed in all of the U–U pairs at 6.87 Å and none at 7.51 Å", "energy_meV_per_magnetic_atom": -0.5}, {"order": "spins opposed in none of the U–U pairs at 6.87 Å and all at 7.51 Å", "energy_meV_per_magnetic_atom": -0.5}, {"order": "spins opposed in half of the U–U pairs at 6.87 Å and half at 7.51 Å", "energy_meV_per_magnetic_atom": -0.5}, {"order": "parallel spins", "energy_meV_per_magnetic_atom": 0}]}, "ground_state": {"method": "r²SCAN+U", "program": "dft", "energy_above_hull_meV_per_atom": 8}, "notes_on_the_results": {"notes": ["By their coarse meshes of k-points, the list's energies can be several meV off.", "The lowest orders that were compared lie within 1 meV per magnetic atom of each other, so in this method the crystal would order only below about 10 K, if at all, unless other pairs of spins couple more strongly.", "The magnetic order is undecided, since the lowest states are too close to rank with confidence. One of them has opposed spins and no net moment, and the values are for another.", "This is the lowest state found from six collinear starts. The list's distances and energies, per U, are from rougher runs with fewer k-points, on the structure relaxed from parallel spins. With the full k-points, and relaxed only where that promised a gain, the best other state lies within 0.1 meV per U of it. The list leaves out the state without moments, which lies at +1194.", "The electrons with a U may settle in several states, and this is the lowest that a search found in this cell."]}}